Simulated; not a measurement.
{"material": "R-3m PtCoO₂(11-20) on I4₁md TaP(101)", "family": "joints between two conductors", "design": {"substrate": "TaP", "film": "PtCoO2", "fit": 1}, "method": "One abrupt interface between two stoichiometric slabs in vacuum, at 0 K, with the film strained to the substrate. Indices are on the axes of each space group's standard setting. Each crystal was relaxed beforehand in r²SCAN+rVV10 in VASP. The learned potential PET-MAD ranked its faces and endings, and with D3 chose the arrangement, and but for magnetic metals and some other magnets set the film's thinning and inner displacements and each slab's far face, which DFT holds as they are. r²SCAN+rVV10 in our DFT code (PAW, 480 eV, dipole correction) relaxed up to 6 Å on each side of the interface, and the same atoms of each slab alone, for up to three pairs of endings. The values are those of the pair with the highest work of separation less the cost of its two cuts, which is the potential's less what the bare slabs gain in DFT.", "check_against_measurements": {"summary": "The works were compared with published values for 30 pairs. The 6 pairs of solid elements, whose values rest on estimated surface energies, were 0.27 J/m² off (root mean square), but the 24 of a metal on a carbide, nitride or boride, mostly measured as liquid drops and then raised by 28% (the median by which the solid metals' calculated surface energies exceed their liquids' measured surface tensions), were 1.3 J/m² too high on average, and their differences hardly beat predicting none (1.15 against 1.26 J/m²). The work functions of 41 faces, nearly all of elements, were 0.31 eV off, and 0.11 eV too low on average. Works between other compounds, and the distance, are unchecked. About a fifth of the library was added after this comparison: most of its magnets, ordered alloys and semimetals, every crystal of over 24 atoms, and those with Pr, Nd or a noble gas.", "properties": {"work of separation": {"bar": "missed, with an error in a change of 1.18 J/m², against a bar of 0.45 and 1.44 for predicting no change", "least_change_taken_as_resolved": "1.45 J/m²"}, "contact potential": {"bar": "missed, with an error in a change of 0.41 eV, against a bar of 0.30 and 0.82 for predicting no change", "least_change_taken_as_resolved": "0.45 eV"}}}, "warnings": ["Nothing tests how far the two crystals would react in time, or whether this interface could be grown. Other faces, endings or oxygen contents can give very different values."], "caution": "Some of these results are doubtful; see the notes after them.", "substrate": {"formula": "TaP", "space_group": "I4_1md", "lattice_lengths_A": [3.318, 3.318, 11.35], "face": "(101)", "cells_in_the_ending": 1, "outer_planes_before_relaxing": "P, Ta at 0.5 Å, Ta at 1.3 Å, P at 2.4 Å", "on_the_relaxed_bare_face": "each element's outermost atom lies at a depth of 0.0 Å for P and 0.6 Å for Ta", "bare_work_function_eV": 4.7}, "film": {"formula": "PtCoO2", "space_group": "R-3m", "lattice_lengths_A": [2.815, 2.815, 17.819], "face": "(11-20)", "cells_in_the_ending": 1, "outer_planes_before_relaxing": "PtCoO₂, PtCoO₂ at 1.4 Å, PtCoO₂ at 2.8 Å", "on_the_relaxed_bare_face": "each element's outermost atom lies at a depth of 0.0 Å for O, 0.1 Å for Co and 0.2 Å for Pt", "note": "The lattice lengths are the unstrained crystal's, and the bare levels the strained film's.", "bare_work_function_eV": 4.9}, "fit": "2 cells of PtCoO₂(11-20) on 3 of TaP(101), with [1-10-1] along [1-1-1], in 58.8 Å² and 120 atoms; the film is strained by +2.1% and −0.5% in the plane and −0.4% along its normal", "values": {"work_of_separation_J_per_m2": 2.76, "shortest_distance_across_A": 2.01, "contact_potential_eV": 0.2}, "standard_errors": {}, "definitions": {"work_of_separation_J_per_m2": "The energy to part the interface into two relaxed slabs, with the film still strained.", "shortest_distance_across_A": "The shortest distance between an atom of the substrate and one of the film.", "contact_potential_eV": "The film's work function less the substrate's, on the bare faces that join."}, "search": ["the learned potential PET-MAD, with D3's dispersion, relaxed 32 placings of 2 pairs of endings, and has a work of separation of 2.87 J/m² for this one", "TaP ends, before relaxing and in one cell of its face, in P, Ta at 0.5 Å, Ta at 1.3 Å, P at 2.4 Å", "PtCoO₂ ends, before relaxing and in one cell of its face, in PtCoO₂, PtCoO₂ at 1.4 Å, PtCoO₂ at 2.8 Å"], "other_endings": ["in the same DFT with TaP ending in P, P at 0.8 Å, Ta at 1.3 Å, Ta at 2.1 Å, which ranks 0.59 J/m² behind: contact potential −0.70 eV and work of separation 2.34 J/m², with a bare work function of 5.60 eV for TaP and O–P nearest across (its joined cell's furthest atom, of P, moved 0.48 Å)"], "bonding": "shortest distance across 2.01 Å (O–Ta, the film's atom first); contacts within 1.17 times their covalent radii and 0.7 Å of both atoms' shortest: O–Ta 6.8 per nm² at 2.01–2.68 Å, Pt–P 5.1 per nm² at 2.22–2.42 Å, Co–Ta 5.1 per nm² at 2.35–2.78 Å, Pt–Ta 1.7 per nm² at 2.71 Å", "structure": {"cell_A": [[1.659, 5.912, 0.0], [-9.953, 0.0, 0.0], [0.0, 0.0, 38.4]], "symbols": "P Ta Ta P P Ta Ta P P Ta Ta P P Ta Ta P P Ta Ta P P Ta Ta P P Ta Ta P P Ta Ta P P Ta Ta P P Ta Ta P P Ta Ta P P Ta Ta P Co Pt O O Co Pt O O Co Pt O O Co Pt O O Co Pt O O Co Pt O O Co Pt O O Co Pt O O Co Pt O O Co Pt O O Co Pt O O Co Pt O O Co Pt O O Co Pt O O Co Pt O O Co Pt O O Co Pt O O Co Pt O O", "substrate_atoms": 48, "positions_from_the_learned_potential_A": [[-4.99, 1.77, 6.99], [-6.63, 5.64, 8.22], [-6.64, 2.28, 8.84], [-4.98, 4.15, 9.32], [-4.98, 0.97, 10.25], [-6.63, 4.57, 11.25], [-6.63, 1.4, 12.07], [-4.98, 3.21, 12.58], [-4.98, 0.02, 13.38], [-6.62, 3.63, 14.43], [-6.62, 0.46, 15.24], [-4.93, 2.27, 15.79], [-6.69, 4.99, 16.5], [-6.54, 2.75, 17.55], [-5.0, 5.45, 18.25], [-5.2, 1.27, 19.05], [-1.67, 1.77, 6.99], [-3.32, 5.64, 8.22], [-3.32, 2.28, 8.84], [-1.66, 4.15, 9.32], [-1.66, 0.97, 10.25], [-3.32, 4.57, 11.25], [-3.32, 1.4, 12.07], [-1.66, 3.21, 12.58], [-1.66, 0.02, 13.38], [-3.32, 3.64, 14.43], [-3.31, 0.45, 15.24], [-1.7, 2.29, 15.81], [-3.3, 4.95, 16.55], [-3.35, 2.73, 17.82], [-1.6, 5.35, 18.33], [-1.51, 1.25, 18.99], [-8.31, 1.77, 6.99], [0.0, 5.64, 8.22], [-0.0, 2.28, 8.84], [-8.29, 4.15, 9.32], [-8.3, 0.97, 10.25], [0.0, 4.57, 11.25], [0.0, 1.4, 12.07], [-8.29, 3.21, 12.58], [-8.29, 0.02, 13.38], [-0.02, 3.64, 14.44], [-0.01, 0.48, 15.21], [-8.3, 2.3, 15.74], [0.05, 5.03, 16.54], [-0.1, 2.81, 17.59], [-8.24, 5.31, 18.52], [-8.32, 1.34, 18.41], [-5.12, 3.99, 31.36], [-3.47, 1.03, 31.24], [-3.56, 2.99, 31.41], [-1.71, 4.98, 31.41], [-2.64, 3.98, 30.12], [-5.95, 1.03, 30.09], [-1.02, 3.01, 30.07], [-4.25, 4.96, 30.07], [-5.12, 3.98, 28.66], [-3.47, 1.03, 28.6], [-3.48, 3.03, 28.66], [-1.79, 4.94, 28.66], [-2.64, 3.98, 27.27], [-5.95, 1.03, 27.25], [-0.99, 3.03, 27.27], [-4.28, 4.94, 27.27], [-5.12, 3.98, 25.88], [-3.47, 1.03, 25.88], [-3.48, 3.02, 25.88], [-1.8, 4.95, 25.88], [-2.64, 3.98, 24.47], [-5.95, 1.03, 24.47], [-1.0, 3.03, 24.48], [-4.29, 4.94, 24.46], [-5.13, 3.98, 23.04], [-3.48, 1.03, 23.13], [-3.47, 3.04, 23.04], [-1.82, 4.94, 23.07], [-2.63, 4.01, 21.6], [-5.96, 1.01, 21.66], [-0.99, 3.03, 21.66], [-4.32, 4.92, 21.59], [-5.19, 3.89, 20.06], [-3.37, 1.16, 20.45], [-3.45, 3.15, 20.09], [-1.67, 4.99, 20.31], [-0.15, 3.99, 31.36], [-8.44, 1.03, 31.24], [-8.54, 2.99, 31.41], [-6.69, 4.98, 31.41], [-7.61, 3.98, 30.12], [-0.98, 1.03, 30.09], [-5.99, 3.01, 30.07], [0.72, 4.96, 30.07], [-0.15, 3.98, 28.66], [-8.44, 1.03, 28.6], [-8.45, 3.03, 28.66], [-6.77, 4.94, 28.66], [-7.61, 3.98, 27.27], [-0.98, 1.03, 27.25], [-5.96, 3.03, 27.27], [0.69, 4.94, 27.27], [-0.15, 3.98, 25.88], [-8.44, 1.03, 25.88], [-8.45, 3.02, 25.88], [-6.77, 4.95, 25.88], [-7.61, 3.98, 24.49], [-0.98, 1.03, 24.48], [-5.95, 3.03, 24.47], [0.69, 4.94, 24.48], [-0.16, 3.98, 23.07], [-8.43, 1.01, 23.19], [-8.46, 3.02, 23.13], [-6.76, 4.93, 23.09], [-7.64, 3.92, 21.7], [-0.98, 1.03, 21.73], [-6.0, 2.99, 21.69], [0.7, 4.93, 21.69], [-0.06, 3.95, 20.17], [-8.49, 0.92, 20.57], [-8.51, 2.92, 20.46], [-6.93, 4.82, 20.18]], "relaxed_positions_A": [[-4.99, 1.77, 6.99], [-6.63, 5.64, 8.22], [-6.64, 2.28, 8.84], [-4.98, 4.15, 9.32], [-4.98, 0.97, 10.25], [-6.63, 4.57, 11.25], [-6.63, 1.4, 12.07], [-4.98, 3.21, 12.58], [-4.98, 0.02, 13.38], [-6.62, 3.65, 14.44], [-6.63, 0.46, 15.25], [-4.94, 2.28, 15.78], [-6.68, 4.99, 16.54], [-6.56, 2.72, 17.56], [-5.03, 5.45, 18.33], [-5.1, 1.27, 18.91], [-1.67, 1.77, 6.99], [-3.32, 5.64, 8.22], [-3.32, 2.28, 8.84], [-1.66, 4.15, 9.32], [-1.66, 0.97, 10.25], [-3.32, 4.57, 11.25], [-3.32, 1.4, 12.07], [-1.66, 3.21, 12.58], [-1.66, 0.02, 13.38], [-3.32, 3.65, 14.44], [-3.32, 0.46, 15.25], [-1.69, 2.29, 15.79], [-3.31, 4.96, 16.6], [-3.32, 2.7, 17.77], [-1.59, 5.39, 18.36], [-1.53, 1.28, 18.97], [-8.31, 1.77, 6.99], [0.0, 5.64, 8.22], [-0.0, 2.28, 8.84], [-8.29, 4.15, 9.32], [-8.3, 0.97, 10.25], [0.0, 4.57, 11.25], [0.0, 1.4, 12.07], [-8.29, 3.21, 12.58], [-8.29, 0.02, 13.38], [-0.02, 3.66, 14.45], [-0.01, 0.47, 15.23], [-8.3, 2.3, 15.74], [0.04, 5.04, 16.55], [-0.08, 2.8, 17.6], [-8.29, 5.31, 18.55], [-8.35, 1.31, 18.39], [-5.12, 3.98, 31.39], [-3.46, 1.02, 31.27], [-3.56, 2.98, 31.44], [-1.7, 4.98, 31.45], [-2.63, 3.98, 30.15], [-5.95, 1.02, 30.13], [-1.01, 3.0, 30.1], [-4.25, 4.95, 30.1], [-5.12, 3.98, 28.69], [-3.46, 1.02, 28.63], [-3.47, 3.03, 28.69], [-1.79, 4.94, 28.69], [-2.63, 3.98, 27.31], [-5.95, 1.02, 27.28], [-0.98, 3.03, 27.3], [-4.28, 4.94, 27.3], [-5.12, 3.98, 25.91], [-3.46, 1.02, 25.91], [-3.47, 3.02, 25.91], [-1.79, 4.94, 25.91], [-2.63, 3.98, 24.5], [-5.95, 1.02, 24.51], [-0.99, 3.02, 24.51], [-4.28, 4.93, 24.49], [-5.13, 3.96, 23.07], [-3.47, 1.02, 23.16], [-3.47, 3.02, 23.08], [-1.8, 4.93, 23.1], [-2.62, 3.99, 21.64], [-5.97, 0.99, 21.76], [-0.98, 3.02, 21.71], [-4.31, 4.9, 21.63], [-5.11, 3.88, 20.07], [-3.39, 1.14, 20.51], [-3.42, 3.12, 20.16], [-1.68, 4.97, 20.33], [-0.14, 3.98, 31.39], [-8.44, 1.02, 31.27], [-8.53, 2.98, 31.44], [-6.68, 4.98, 31.45], [-7.61, 3.98, 30.15], [-0.97, 1.02, 30.13], [-5.99, 3.0, 30.1], [0.73, 4.95, 30.1], [-0.14, 3.98, 28.69], [-8.44, 1.02, 28.63], [-8.45, 3.03, 28.69], [-6.76, 4.94, 28.69], [-7.61, 3.98, 27.31], [-0.97, 1.02, 27.28], [-5.96, 3.03, 27.3], [0.7, 4.94, 27.3], [-0.14, 3.98, 25.91], [-8.44, 1.02, 25.91], [-8.45, 3.02, 25.91], [-6.77, 4.94, 25.91], [-7.6, 3.98, 24.51], [-0.97, 1.02, 24.52], [-5.95, 3.02, 24.51], [0.7, 4.94, 24.51], [-0.15, 3.98, 23.1], [-8.43, 1.02, 23.19], [-8.45, 3.02, 23.15], [-6.76, 4.93, 23.12], [-7.63, 3.92, 21.71], [-0.96, 1.03, 21.79], [-6.0, 2.97, 21.73], [0.71, 4.93, 21.72], [-0.06, 3.95, 20.14], [-8.46, 0.92, 20.57], [-8.47, 2.93, 20.45], [-6.88, 4.81, 20.17]], "largest_force_eV_per_A": 0.044}, "notes_on_the_results": {"warnings": ["TaP has few states at its Fermi level, which its faces, strain or doping can therefore move, and it's calculated without spin–orbit coupling."]}, "run_times": ["structure search with the learned potential PET-MAD and D3 (120 atoms): 226 s on 16 vCPUs (AMD EPYC).", "r²SCAN+rVV10 relaxation of a slab in our DFT code, 5 runs (48 to 120 atoms): 54 to 515 s each on 16 vCPUs (Intel Xeon).", "r²SCAN+rVV10 single point of a slab in our DFT code, 2 runs (120 atoms): 389 to 508 s each on 60 vCPUs (AMD EPYC, Intel Xeon).", "r²SCAN+rVV10 single point of a slab in our DFT code, 3 runs (48 to 72 atoms): 96 to 298 s each on 16 vCPUs (AMD EPYC, Intel Xeon)."]}